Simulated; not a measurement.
{"title": "Selective deposition: a molecule's loss from a full layer of BuSH [butanethiol] on bare cubic TaN(100), distorted, by H₂ [hydrogen]", "notation": "A star marks what is bound to the surface. Where an atom or a bond is called the face's, it may be the layer's.", "scope": "Only a few sorts of loss were searched, and “the by-product” is whatever leaves the layer. The co-reactant has to react within the layer. Any that splits elsewhere on the metal and diffuses in is left out. No other isomer of what leaves was searched.", "series": [{"series": "Selective deposition: a molecule's loss from a layer of BuSH [butanethiol] on each surface, by H₂ [hydrogen]", "what_changes": "the surface"}, {"series": "Selective deposition: a molecule's loss from a layer of each inhibitor on bare cubic TaN(100), distorted, by H₂ [hydrogen]", "what_changes": "the inhibitor"}, {"series": "Selective deposition: a molecule's loss from a layer of BuSH [butanethiol] on bare cubic TaN(100), distorted, by each co-reactant", "what_changes": "the co-reactant"}], "method": {"slab": "The slab was cut from the bulk crystal, with 3 atomic layers. The lowest is held at the bulk's places. The best arrangements from annealing with the learned potential PET-MAD-S were at most 0.01 eV lower in DFT. It carries a layer of C₄H₉S from BuSH, held by S–Ta bonds (BuSH → C₄H₉S* + ½ H₂), with 8 in the cell, or 5.2 per nm². Learned potentials proposed that packing, and it's full by our own criterion. For each sort of loss up to three molecules were tried, from the half that the potential finds better held (or the nearest pairs, for a disulfide), and the easiest is given. A weaker one may go sooner, and the last ones later. For this record DFT relaxed all but the 32 held atoms of the slab's 208 (Ta₄₈C₃₂H₇₂N₄₈S₈), in a periodic cell of 12.41 by 12.41 Å at 90° (1.54 nm²) that is 27.5 Å high.", "dft": "Plane-wave PAW DFT, with a cutoff of 510 eV (around which the plane waves fade out), a 3×3 mesh of k-points centred on Γ, Gaussian smearing of 0.2 eV and a dipole correction. Each gas is one molecule in a box, at the same cutoff. Structures were converged on r²SCAN+rVV10's own forces, to 0.03 eV/Å unless a doubt says otherwise, by our optimiser, in which a learned potential only chooses the next point. Each energy is then a single point with a search for lower electronic states, magnetic ones included. The values in optB88-vdW, rev-vdW-DF2 and RPBE are such single points on r²SCAN+rVV10's structures, and not those methods' own minima or saddles. RPBE has no dispersion term, so can put a state that dispersion binds, as it does a large adsorbed molecule, far too high.", "search_for_poses": "The bound state is the lowest unreacted one that the searches for reactions met, so only places near the reacting sites were tried.", "search_for_reactions": "The sorts of reaction were chosen by rule, from the molecule's groups and the face's sites. Each was searched with the potential PET-MAD (PET-MAD-S 1.6, learned from r²SCAN without spin), with D3(BJ) added, from many docked starts at a few sites of each kind, by climbing from half-made bonds and by driving them. It would flatten this face, so its forces on the face's atoms were shifted to vanish at DFT's structure. DFT followed the likeliest paths of the likeliest sorts, going by their tops and by how firmly their products are held. A product is its own path's, where one was joined, and a lower one may lie at another site. No barrier was searched for between the gas, the bound state and a path's own start. A lower path, or another reaction altogether, may exist.", "warnings": "The optimiser's points go through the program's interface for dynamics, which can warn of a trajectory's energy whenever the search jumps to an unrelated structure. A real change of electronic state at a given structure shows against its single point, and is then listed as a doubt.", "states": "All of these are r²SCAN+rVV10's, unless a key names another method. An atom's number is its place in the cell, and a bonded neighbour is any atom within about 1.3 times the sum of the covalent radii, which at a saddle can be a mere contact. Atoms' moments are Hirshfeld's. The dipole is the whole cell's, and is positive where its positive end is on top. Positions are those of the molecule and the atoms that hold it, with the vacuum along +z."}, "known_errors": ["This method's transition states missed our check against measurements: r²SCAN+rVV10 put 18 of 19, mostly of small molecules on silicon and metals, lower against the gas than experiments do, and was off by 0.38 eV on average (76% of their mean size, or 3.7 decades in a rate at 250 °C), and rev-vdW-DF2 by 0.30 eV (59%). A second check judged r²SCAN+rVV10's mean errors by pass marks that we fixed beforehand. Its measurements are mostly of small molecules, and its desorptions mostly of weakly bound ones, near 200 K. The 55 free-energy barriers to desorption from metals were 22% off, mostly too high, which passes, but is no better than guessing one value for all (rev-vdW-DF2 was 30% off, mostly too low, and misses). Without Au and Ag r²SCAN+rVV10's error is 32%, which would miss. The 31 on bare oxides and graphite were 18% off, which passes (rev-vdW-DF2 was 29% off, and misses). The 20 prefactors of desorption were 1.5 decades off, mostly too high, which only just passes, but is no better than guessing one value for all. The 16 free-energy barriers to a first reaction on metals were 26% off, mostly too low, which misses (rev-vdW-DF2 was 26% off, mostly too low, and misses). The 14 free-energy barriers to a layer's decomposition on metals were 51% off, mostly too high, which misses, and is no better than guessing one value for all (rev-vdW-DF2 was 50% off, and misses). The worst was four times too high, in a perfect layer that left its fragments no free site, and 3 more layers gave no value. The 10 chances that a precursor reacts at a collision were 4.2 decades off, too high in 8, which misses, and is no better than guessing one value for all (rev-vdW-DF2 was 4.0 decades off, too high in 8, and misses). About half of those references are our estimates from the dose that saturates a face, whereas the calculation is for its best site. The 12 chances that H₂ or CH₄ reacts at a collision with a metal were 1.6 decades off, too high in 12, which passes (rev-vdW-DF2 was 1.0 decades off, too high in 10, and passes). The 43 full layers' densities were 27% off, which misses. On metals the outcome was right for 42 of 43 molecules that react on heating, and 18 of 27 that leave whole, which misses. Another 5 of its slowest cases hadn't ended. No rate was checked for a precursor of Mo, Ru or Hf, on a native oxide, or for any precursor on a layer.", "Outside the rates, energies are electronic ones, extrapolated to no smearing, with no zero-point, thermal or entropy terms and no spin–orbit coupling. They hold for this slab and coverage, and the slab's size wasn't varied for this case.", "The layer is one small, perfect patch, and its neighbours' rearranging adds noise to every energy. A molecule beside a gap, a step or an earlier loss may go much sooner. One that has made further bonds to the face or to its neighbours, which this layer leaves out, may go much later.", "These are calculated steps on ideal slabs, and no forecast of whether or where a film grows, even where the methods agree. A rule that we built on such steps called 22 of 50 published cases of selective deposition rightly (44%), where always saying “no selectivity” gets 25.", "The TaN(100) slab isn't in its lowest form. The values here count from the slab as it was prepared, unless they say otherwise. We didn't test whether a state has taken a lower form.", "Our TaN(100) has only three planes, which may be too few. "], "doubts": ["Real cubic TaN has vacancies. This perfect, thin slab distorts, which lifts one top N in four and lowers the energy by about 0.17 eV for each top Ta. That pattern is this cell's, not a measured one, and an adsorbate can change it."], "reactions": [{"sort": "the group's replacement by the co-reactant", "equation": "C₄H₉S* + H₂ → BuSH + H*", "outcome": "DFT joined no sound path from the reactants to the product. Nor did it find a saddle near the proposed top.", "doubts": ["Some of these results are doubtful; see the notes after them."], "values": [{"quantity": "energy of the constrained top, from the reactants apart", "eV": {"r²SCAN+rVV10": 1.48, "optB88-vdW": 1.73, "rev-vdW-DF2": 1.65, "RPBE": 2.0}, "agreement": "The slab's 3 methods with dispersion agree on the sign, and span 0.25 eV, or 17% of r²SCAN+rVV10's value. RPBE, without dispersion, has the same sign as r²SCAN+rVV10."}, {"quantity": "reaction energy with the by-product in the gas, from the reactants apart", "eV": {"r²SCAN+rVV10": 1.95, "optB88-vdW": 2.14, "rev-vdW-DF2": 1.9, "RPBE": 0.31}, "agreement": "The slab's 3 methods with dispersion agree on the sign, and span 0.24 eV, or 12% of r²SCAN+rVV10's value. RPBE, without dispersion, has the same sign as r²SCAN+rVV10."}], "states": [{"state": "the constrained top", "lengths_Å": {"H210–S171": 1.51, "H209–H210": 1.13, "H209–Ta68": 3.44, "S171–Ta68": 2.6, "S171–Ta80": 2.73}, "bonded_neighbours_Å": {"Ta68": "N83 2.12, N52 2.21, N95 2.21, N96 2.23, N84 2.30, S171 2.60", "Ta80": "N91 2.13, N64 2.17, N92 2.23, N95 2.23, N96 2.25, S171 2.73", "S171": "H210 1.51, C170 1.82, Ta68 2.60, Ta80 2.73", "H209": "Ta65 1.85", "H210": "S171 1.51"}, "bader_charges_e": {"Ta68": 1.92, "Ta80": 1.93, "S171": -0.41, "H209": -0.39, "H210": 0.22}, "work_function_eV": 3.08, "dipole_e_Å": 0.22}, {"state": "the surface after the step", "is": "a minimum", "lengths_Å": {"H209–Ta66": 1.77}, "bonded_neighbours_Å": {"Ta66": "H209 1.77, N81 2.11, N94 2.20, N82 2.21, N93 2.23, N50 2.34", "Ta78": "N62 2.10, N93 2.15, N90 2.15, N89 2.17, N94 2.22", "H209": "Ta66 1.77"}, "bader_charges_e": {"Ta66": 2.07, "Ta78": 1.99, "H209": -0.45}, "moments_muB": {"cell": 0.33, "Ta66": 0.0, "Ta78": 0.03, "H209": 0.0}, "work_function_eV": 3.46, "dipole_e_Å": -0.07}], "positions_Å": {"the constrained top": "N52 4.69 1.36 8.04; N64 1.49 1.77 8.08; Ta65 4.68 4.74 10.67; Ta66 4.49 7.71 10.36; Ta68 4.50 1.51 10.23; Ta78 1.71 -4.71 10.34; Ta80 1.62 1.49 10.22; N83 6.19 0.25 10.43; N84 6.15 3.11 10.32; N91 -0.07 0.21 10.35; N92 -0.02 3.00 10.33; N95 3.08 -0.18 10.42; N96 3.06 3.21 10.24; C170 3.39 0.60 13.84; S171 3.18 1.76 12.45; C195 1.45 -6.40 17.14; C196 2.34 -6.63 15.92; C197 2.24 -5.51 14.90; C198 3.13 -5.75 13.69; S199 3.11 -4.34 12.55; H200 1.73 -5.48 17.66; H201 0.40 -6.31 16.85; H202 1.53 -7.23 17.85; H203 2.08 -7.58 15.44; H204 3.38 -6.73 16.24; H205 1.20 -5.41 14.56; H206 2.51 -4.55 15.37; H207 2.81 -6.65 13.16; H208 4.17 -5.90 14.00; H209 4.02 4.20 12.31; H210 3.64 3.19 12.65", "the surface after the step": "N52 4.83 1.59 8.07; N64 1.37 1.56 8.07; Ta66 4.63 -4.64 10.36; Ta68 4.53 1.55 10.34; Ta80 1.70 1.54 10.33; N83 6.22 0.27 10.42; N84 6.19 3.08 10.33; N91 0.01 0.10 10.28; N92 0.05 2.95 10.46; N95 3.08 -0.14 10.40; N96 3.15 3.27 10.34; C170 3.15 0.35 13.64; S171 3.13 1.79 12.52; H209 4.52 7.74 12.12"}, "notes_on_the_results": {"doubts": ["Its top is no saddle, but a structure on the way that stands in for one, so it's rough.", "One of the potential's lowest adsorbed complexes reacted as DFT relaxed it, by this step or another, so there may be a way with no barrier.", "The single point of the surface after the step has a force of 0.14 eV/Å, where the run that made its structure had 0.03. That run had no spin, and the single point has moments."]}}], "rates": {"about": "Rates are by transition-state theory, from each named method's energies on r²SCAN+rVV10's structures, with a value for each temperature. The spread is the range of the methods' logarithms. rev-vdW-DF2 and optB88-vdW are close kin, so their agreement shows little. Gases are ideal, with their translation, rigid rotation, symmetry number and spin. Calculated vibrations are r²SCAN+rVV10's harmonic ones, of the whole molecule and of the surface's light atoms that it engages. A small imaginary one counts as real, and any under 50 cm⁻¹ is raised to that. Estimated vibrations come from a rule of ours, which turns a gas's rigid motions into soft vibrations and is fitted to calculated ones, so their prefactors are only typical ones. On 919 calculated states, most of them outside that fit, it misses the free energy's thermal part by 12% on average (about 13-fold in a rate at 280 °C), and by far more with bulky ligands, so it's shifted to match a like calculated state where there is one. Every site is taken to cover 0.2 nm², to match the calculated one, to ignore its neighbours and to trap each molecule that strikes it while it's empty. Desorption follows from that by detailed balance. “At once” marks a constant over kT/h, about 10¹³ s⁻¹, where this theory fails and no spread is given. A reaction's rate is how fast an unreacted site is converted for good, if that were its only reaction. A layer's group that leaves as a molecule counts as lost only once it's in the gas. The rate includes the wait for a molecule, so it can't exceed the collisions, and methods that all reach that limit may still differ on the barrier. Tunnelling, other conformers and a weakly bound molecule's free gliding are left out, so the spread isn't the whole error. These are single steps on an ideal face, and not rates of growth. An estimate of a top's vibrations is raised by 0.07 eV at 500 K, which is the median excess of the calculated ones in like losses.", "celsius": [150, 250, 350, 450], "gas_pressure_Pa": 10, "log10_collisions_with_a_site_per_second": [5.3, 5.2, 5.2, 5.1], "reactions": [{"equation": "C₄H₉S* + H₂ → BuSH + H*", "note": "A constrained structure stands in for its transition state, so its rate is rough.", "vibrations": "calculated and estimated", "log10_chance_that_a_colliding_molecule_reacts_before_it_leaves": {"r²SCAN+rVV10": [-20.3, -16.6, -14.2, -12.4], "rev-vdW-DF2": [-22.1, -18.2, -15.5, -13.6], "optB88-vdW": [-23.1, -19.0, -16.2, -14.2], "spread": [2.8, 2.4, 2.0, 1.8]}, "log10_rate_per_site_per_second": {"r²SCAN+rVV10": [-15.0, -11.4, -9.0, -7.3], "rev-vdW-DF2": [-16.8, -13.0, -10.4, -8.5], "optB88-vdW": [-17.9, -13.8, -11.1, -9.0], "spread": [2.9, 2.4, 2.1, 1.7]}}]}, "notes_on_the_results": {"doubts": ["No bound state of the whole molecule was found."]}, "run_times": ["r²SCAN+rVV10 relaxation, with the learned potential PET-MAD choosing the steps, 5 runs (195 to 210 atoms): 680 to 3,935 s each on 32 vCPUs (AMD EPYC, Intel Xeon).", "r²SCAN+rVV10 single point, with a search for lower electronic states, 6 runs (195 to 210 atoms): 1,040 to 2,070 s each on 32 vCPUs (AMD EPYC, Intel Xeon).", "r²SCAN+rVV10 relaxation of a molecule in the DFT code, with the learned potential PET-MAD choosing the steps, 2 runs (2 to 15 atoms): 15 to 23 s each on 8 vCPUs (AMD EPYC).", "r²SCAN+rVV10 single point of a molecule in the DFT code, with a search for lower electronic states, 2 runs (2 to 15 atoms): 15 to 26 s each on 8 vCPUs (AMD EPYC).", "search for the step's paths with the learned potential PET-MAD and D3(BJ) (210 atoms): 4,429 s on 32 vCPUs (Intel Xeon 6975P-C).", "r²SCAN+rVV10 search for saddles and their ends in the DFT code, with the learned potential PET-MAD choosing the steps (210 atoms): 38,088 s on 32 vCPUs (AMD EPYC).", "search for the lowest product with the learned potential PET-MAD and D3(BJ) (210 atoms): 568 s on 32 vCPUs (AMD EPYC 9755).", "r²SCAN+rVV10 search near a path's top in the DFT code, with the learned potential PET-MAD choosing the steps (210 atoms): 6,024 s on 32 vCPUs (Intel Xeon).", "rev-vdW-DF2 single point, with a search for lower electronic states, 3 runs (195 to 210 atoms): 605 to 843 s each on 32 vCPUs (AMD EPYC, Intel Xeon).", "optB88-vdW single point, with a search for lower electronic states, 3 runs (195 to 210 atoms): 494 to 1,039 s each on 32 vCPUs (AMD EPYC, Intel Xeon).", "RPBE single point, with a search for lower electronic states, 3 runs (195 to 210 atoms): 511 to 1,063 s each on 32 vCPUs (AMD EPYC, Intel Xeon).", "anneals by molecular dynamics, and relaxations with a learned potential, and not DFT (195 atoms): 30 s on one shared H100.", "rev-vdW-DF2 single point of a molecule in the DFT code, with a search for lower electronic states, 2 runs (2 to 15 atoms): 9 to 31 s each on 8 vCPUs (AMD EPYC, Intel Xeon).", "optB88-vdW single point of a molecule in the DFT code, with a search for lower electronic states, 2 runs (2 to 15 atoms): 10 to 32 s each on 8 vCPUs (AMD EPYC, Intel Xeon).", "RPBE single point of a molecule in the DFT code, with a search for lower electronic states, 2 runs (2 to 15 atoms): 5 to 18 s each on 8 vCPUs (AMD EPYC, Intel Xeon).", "r²SCAN+rVV10 force constants by finite differences in the DFT code, 2 runs (195 to 208 atoms): 527 to 4,934 s each on 32 vCPUs (AMD EPYC, Intel Xeon).", "r²SCAN+rVV10 force constants by finite differences in the DFT code, 2 runs (2 to 15 atoms): 29 to 462 s each on 8 vCPUs (AMD EPYC)."]}